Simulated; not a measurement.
{"formula": "LaAu3Al", "space_group": "P6_3/mmc", "property": "electric field gradients and quadrupole couplings", "method": {"name": "r²SCAN", "program": "dft", "known_error": "These runs use's own PAW data, which differ from the ground state's."}, "notes": ["The gradients are for atoms at rest. Vzz is the tensor's principal value of largest size. A coupling is the size of eQVzz/h, for the isotope's tabulated quadrupole moment Q (Stone, IAEA, INDC(NDS)-0833, 2021).", "Spin–orbit coupling is left out, which can move the gradients at and beside Au. In our tests it moved some heavy elements' by next to nothing, and Bi's in Bi₂Se₃ by over half."], "caution": "Some of these results are doubtful; see the notes after them.", "structure": {"cell": {"a": 6.62, "c": 5.645}, "sites": [["La", "2c", "1/3", "2/3", 0.25], ["Au", "6h", 0.809, 0.618, 0.25], ["Al", "2a", 0, 0, 0]], "relaxed_in": "r²SCAN", "starting_structure": "a calculated one from the Alexandria database"}, "values": {"sites": {"La": {"Vzz_1e21_V_per_m2": -4.67, "asymmetry": 0.0, "isotope": "139La", "quadrupole_coupling_size_MHz": 23.3, "highest_NQR_line_MHz": 4.98}, "Au": {"Vzz_1e21_V_per_m2": -21.7, "asymmetry": 0.23, "Vzz_axis": "at right angles to c", "isotope": "197Au", "quadrupole_coupling_size_MHz": 287, "highest_NQR_line_MHz": 145}, "Al": {"Vzz_1e21_V_per_m2": 0.36, "asymmetry": 0.0, "isotope": "27Al", "quadrupole_coupling_size_MHz": 1.29, "highest_NQR_line_MHz": 0.387}}}, "ground_state": {"method": "r²SCAN", "program": "dft", "energy_above_hull_meV_per_atom": 62, "magnetic_order": "none"}, "notes_on_the_results": {"notes": ["By Löwdin's projections in the DFT code, Au's d orbitals hold 9.64 electrons, and dxy + dx²−y² − (dxz + dyz)/2 − dz² is +0.05, with z along the axis of Vzz. These counts move charge from anions to cations, so they compare only between sites with like neighbours, and to about 0.03 electron. A positive imbalance makes Vzz more positive, but uneven p orbitals, which aren't counted, often outweigh it.", "The gradient at Au is less sure than the known error says. Those of linear gold(I) were 11 to 38% too small, and those of square-planar gold(III) up to 1.9 mm/s off, most of all where the measured one is near zero.", "At La and Al, a coarser mesh of k-points may change the gradient by up to a quarter, or by 0.04 × 10²¹ V/m² where it is small."]}, "run_times": {"this_property": ["r²SCAN single point with electric field gradients (10 atoms, 2,205 k-points): 51 s on 4 vCPUs (Intel Xeon).", "r²SCAN single point with electric field gradients on a coarser k-mesh as a check (10 atoms, 1,100 k-points): 39 s on 4 vCPUs (Intel Xeon).", "r²SCAN single point (10 atoms, 576 k-points): 31 s on 4 vCPUs (AMD EPYC).", "Together these used 8.1 vCPU-minutes."]}}